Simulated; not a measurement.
{"formula": "Ni2Rh2Zn", "space_group": "C2/m", "property": "band gap", "method": {"name": "HSE06, without phonons or spin–orbit coupling", "program": "dft", "known_error": "In our tests HSE06 closed several narrow gaps, of up to 0.3 eV, and an optical one of 0.75 eV. A zero can also be false where the real crystal has a lower symmetry."}, "notes": ["The remaining notes are on the crystal's structure and ground state.", "r²SCAN can give a metal moments that are too large, or that the real one lacks, and can choose the wrong order."], "structure": {"cell": {"a": 8.098, "b": 3.687, "c": 5.784, "beta": 133.79}, "sites": [["Ni", "4i", 0.1976, 0, 0.5965], ["Rh", "4i", 0.405, 0, 0.2064], ["Zn", "2a", 0, 0, 0]], "relaxed_in": "r²SCAN", "starting_structure": "a calculated one from the Alexandria database"}, "values": {"band_gap_eV": 0.0}, "ground_state": {"method": "r²SCAN", "program": "dft", "energy_above_hull_meV_per_atom": 66, "band_gap_eV": 0.0, "magnetic_order": "ferromagnetic"}, "notes_on_the_results": {"notes": ["Neither spin has a gap at the Fermi level in HSE06."]}, "run_times": {"this_property": ["HSE06 single point with band energies (5 atoms, 288 k-points, bands at 9 k-points, spin-polarised): 37 s on 16 vCPUs (AMD EPYC).", "HSE06 single point (5 atoms, 288 k-points, spin-polarised): 26 s on 16 vCPUs (AMD EPYC).", "Together these used 17 vCPU-minutes."]}}